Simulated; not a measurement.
{"formula": "Cd3SeF4", "space_group": "Cc", "property": "band gap", "method": {"name": "HSE06, without phonons or spin–orbit coupling, but for the values that name the coupling", "program": "dft", "known_error": "In our tests on 150 semiconductors to which it gave 1 to 4 eV, HSE06 missed the measured gap by 0.3 eV on average, and was up to about 1 eV too narrow in ionic ones."}, "notes": ["Coordinates of k are in the reciprocal axes of the conventional cell."], "structure": {"cell": {"a": 13.137, "b": 5.58, "c": 8.118, "beta": 107.92}, "sites": [["Cd", "4a", 0, 0.0031, 0], ["Cd", "4a", 0.122, 0.4903, 0.255], ["Cd", "4a", 0.2936, 0.0428, 0.0971], ["Se", "4a", 0.3118, 0.2873, 0.3791], ["F", "4a", 0.0178, 0.1795, 0.2646], ["F", "4a", 0.1265, 0.285, 0.992], ["F", "4a", 0.1587, 0.1735, 0.6396], ["F", "4a", 0.4634, 0.1578, 0.1108]], "relaxed_in": "r²SCAN", "starting_structure": "a calculated one from the Alexandria database"}, "values": {"band_gap_eV": 2.87, "gap_type": "indirect", "valence_top_at": "zone-boundary point k = (1, 0, 0)", "conduction_bottom_at": "Γ", "least_direct_gap_eV": 2.96, "least_direct_gap_at": "Γ", "band_gap_with_spin_orbit_eV": 2.84}, "ground_state": {"method": "r²SCAN", "program": "dft", "energy_above_hull_meV_per_atom": 56, "band_gap_eV": 2.12, "magnetic_order": "none"}, "notes_on_the_results": {"notes": ["The gap with spin–orbit coupling is HSE06's, less the 0.03 eV that the coupling takes from the gap in r²SCAN on this structure."]}, "run_times": {"this_property": ["HSE06 single point with band energies (16 atoms, 36 k-points, bands at 5 k-points): 95 s on 16 vCPUs (Intel Xeon).", "r²SCAN+SOC single point with band energies (16 atoms, 36 k-points, with a search for the band edges over many further k-points): 90 s on 16 vCPUs (Intel Xeon).", "Together these used 49 vCPU-minutes.", "Of these, the runs added for a study of the band edges with spin–orbit coupling (methods run: r²SCAN+SOC) used 24 vCPU-minutes.", "A calculation may also rest on runs that weren't added for it."]}}